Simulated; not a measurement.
{"formula": "Bi2Se2S", "space_group": "R3m", "property": "refractive index and optical absorption", "method": {"name": "r²SCAN with spin–orbit coupling, by independent particles, with the shift that would give HSE06's gap without the coupling, and without excitons, local fields or phonons", "program": "dft", "known_error": "In our tests it missed 15 measured gaps of compounds of Tl, Pb or Bi by 0.4 eV on average, mostly too low, and eight refractive indices were 4% too high."}, "notes": ["Each transition is smeared by 0.1 eV, which limits how well an onset is placed.", "The remaining notes are on the crystal's structure and ground state.", "The ground state's two gaps alone don't show whether spin–orbit coupling has inverted the bands.", "Without spin–orbit coupling, the gap in r²SCAN+rVV10 of a compound of Pb, Bi or Po can be far wider than the real one, as it is in PbTe and Bi₂Te₃.", "With spin–orbit coupling a gap in r²SCAN+rVV10 is usually too narrow, unless the bands are inverted, so it needn't be nearer the real one than the gap without."], "caution": "Some of these results are doubtful; see the notes after them.", "structure": {"cell": {"a": 4.104, "c": 28.899}, "sites": [["Bi", "3a", 0, 0, 0], ["Bi", "3a", 0, 0, 0.1981], ["Se", "3a", 0, 0, 0.3876], ["Se", "3a", 0, 0, 0.5985], ["S", "3a", 0, 0, 0.8168]], "relaxed_in": "r²SCAN+rVV10", "starting_structure": "a calculated one from the Open Quantum Materials Database"}, "values": {"refractive_index_at_long_wavelengths": 4.37, "electronic_permittivity": 19.1, "refractive_index_at_589_nm": 5.23, "refractive_index_at_589_nm_by_polarisation": {"across c": 5.31, "along c": 5.1}, "birefringence_at_long_wavelengths": 0.422, "birefringence_at_589_nm": 0.213, "abbe_number": null, "onset_of_direct_absorption_at_1_per_μm_eV": 0.55, "onset_above_band_gap_eV": 0.12, "onset_of_direct_absorption_at_10_per_μm_eV": 1.43, "direct_absorption_at_589_nm_per_μm": 41, "efficiency_of_an_ideal_solar_cell_0.5_μm_thick_by_direct_absorption_percent": 10.6}, "ground_state": {"method": "r²SCAN+rVV10", "program": "dft", "energy_above_hull_meV_per_atom": 23, "magnetic_order": "none"}, "notes_on_the_results": {"notes": ["Every transition is moved up by 0.21 eV, which without the coupling would make the least direct gap 1.11 eV, as in HSE06. The coupling narrows r²SCAN's least direct gap by 0.68 eV, to 0.22 eV, which the shift makes 0.43 eV. It narrows r²SCAN's band gap by 0.68 eV, and the same change turns the 1.11 eV in HSE06 into 0.43 eV.", "Some polarisation reaches 1 per μm at 0.52 eV, and at 0.82 eV all of them do, a spread of 0.30 eV. By axis, it is first reached at 0.52 eV across c and 0.82 eV along c.", "Up to 7 eV, the mean ε₂, smoothed, has a peak of 27 at 2.4 eV.", "Light of 589 nm lies above the direct gap, so the index there is the real part of a complex one, which we haven't tested and which can change fast with the wavelength. The mean index doesn't rise from 656 nm to 486, where it is 5.15 and 4.41, so it has no Abbe number.", "Sunlight (AM1.5G) offers 66.8 mA/cm² above the band gap of 0.43 eV, of which a film 500 nm thick on a mirror, with no reflection at its front, absorbs 63.2. With only the radiative loss of a perfect absorber with that gap, a film's efficiency would be 10.6%.", "Without the coupling, by the same functional and shift, absorption would reach 1 per μm at 1.43 eV, which is 0.32 eV above its band gap of 1.11 eV; at 589 nm the absorption would be 11 per μm and the index 5.31; a film's efficiency would be 24.7%.", "Local fields would lower the index and the absorption most for light polarised perpendicular to its layers. In our tests on four layered semiconductors, that index less the one within the layers was 0.2 to 0.6 too high, so a large birefringence may be half the real one, and a small one many times too small or of the wrong sign. The coupling could be strong enough here to have inverted the bands, which this crystal's symmetry wouldn't show. If it has, this isn't an ordinary insulator's spectrum.", "The remaining notes are on the crystal's structure and ground state.", "The crystal lies 23 meV per atom above another structure of this formula, one built by analogy with a form of Bi₂Te₂S, in space group R-3m."]}, "run_times": {"this_property": ["r²SCAN single point, 2 runs (5 atoms): 7 s (100 k-points) and 9 s (338 k-points) on 4 vCPUs (AMD EPYC).", "r²SCAN single point with band energies, 2 runs (5 atoms, 200 k-points): 10 s (bands at 7 k-points) and 19 s (bands at 104 k-points) on 4 vCPUs (AMD EPYC).", "HSE06 single point with band energies (5 atoms, 121 k-points, bands at 5 k-points): 22 s on 16 vCPUs (Intel Xeon).", "r²SCAN+SOC single point with band energies (5 atoms, 121 k-points, with a search for the band edges over many further k-points): 10 s on 16 vCPUs (AMD EPYC).", "r²SCAN+SOC ground state and band symmetries (5 atoms, 6×6×6 k-mesh): 21 s on 16 vCPUs (AMD EPYC).", "r²SCAN+SOC single point with independent-particle optics (5 atoms, 256 k-points, 16,384-point k-mesh for the optics, 52 empty bands): 10 min on 32 vCPUs (AMD EPYC).", "r²SCAN single point with independent-particle optics (5 atoms, 256 k-points, 16,384-point k-mesh for the optics, 26 empty bands): 2.9 min on 16 vCPUs (AMD EPYC).", "r²SCAN single point with independent-particle optics (5 atoms, 338 k-points, 26 empty bands): 12 min on 4 vCPUs (AMD EPYC).", "Together these used 7.3 vCPU-hours."]}}